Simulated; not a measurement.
{"formula": "UOBr4", "space_group": "I4/m", "property": "effective masses", "method": {"name": "r²SCAN+rVV10 without spin–orbit coupling or phonons, as the bare bands' conductivity masses, averaged over each edge's carriers at 300 K", "program": "The DFT code and BoltzTraP2 26.3.1"}, "notes": ["A carrier's mass is the harmonic mean over directions.", "The distance to the next band is the least at one k-point, among the states within 0.1 eV of the edge.", "A density-of-states mass gives the effective density of states at 300 K, and can lie under the conductivity mass where a band isn't parabolic.", "Values are capped at 50 mₑ. A heavier mass is only rough, and the interpolation's noise can make it far too light.", "In reality an actinide's 5f bands are much changed by spin–orbit coupling and by correlation, which are left out, so the figures for any edge that is made of them are only a rough guide.", "Coordinates of k are in the reciprocal axes of the conventional cell.", "The remaining notes are on the crystal's structure and ground state.", "Where empty 5f levels set the gap, that in r²SCAN+rVV10 can be far narrower than a hybrid functional's, and we haven't tested it against measurement.", "With spin–orbit coupling a gap in r²SCAN+rVV10 is usually too narrow, so it needn't be nearer the real one than the gap without."], "caution": "Some of these results are doubtful; see the notes after them.", "structure": {"cell": {"a": 9.433, "c": 4.08}, "sites": [["U", "2a", 0, 0, 0], ["O", "2b", 0, 0, 0.5], ["Br", "8h", 0.0729, 0.2694, 0]], "relaxed_in": "r²SCAN+rVV10", "starting_structure": "a calculated one, made by putting other elements into a structure from the Materials Project or the Crystallography Open Database and relaxing it with the learned potential PET-OMat"}, "values": {"electron_mass_mₑ": "over 50", "electron_masses_by_direction_mₑ": {"in the ab plane": "over 50", "along c": 22}, "electron_density_of_states_mass_mₑ": 29, "effective_density_of_conduction_states_at_300_K_per_cm3": 3.9e+21, "conduction_bottom_at": "zone-boundary point k = (0.5, 0, 0.5)", "distance_to_the_next_conduction_band_eV": 0.17, "hole_mass_mₑ": 2.0, "hole_masses_by_direction_mₑ": {"in the ab plane": 2.5, "along c": 1.4}, "hole_density_of_states_mass_mₑ": 2.3, "effective_density_of_valence_states_at_300_K_per_cm3": 9e+19, "valence_top_at": "Γ", "distance_to_the_next_valence_band_eV": 0.12}, "ground_state": {"method": "r²SCAN+rVV10", "program": "dft", "energy_above_hull_meV_per_atom": 9, "magnetic_order": "none"}, "notes_on_the_results": {"notes": ["Electrons, whose edge lies at the zone-boundary point k = (0.5, 0, 0.5): 2600 mₑ in the ab plane and 22.0 along c, with a harmonic mean of 65. Their density-of-states mass, with all bands and valleys, is 29.0 mₑ. At the edge's own wavevector, the next band lies 0.17 eV higher. Among the states within 0.1 eV of the edge, that vertical distance is no smaller.", "The gap of these bands, 1.08 eV, is well under HSE06's with spin–orbit coupling, 1.93, so their edges may be other states than the real ones, or have other shapes."], "on_the_method": {"known_error": "We have no test on bands as narrow as its electrons', whose masses depend strongly on the functional, and whose real carriers often hop as small polarons."}}, "run_times": {"this_property": ["r²SCAN+rVV10 single point with band energies, 2 runs (6 atoms, 48 k-points): 7 s (bands at 50 k-points) and 7 s (bands at 78 k-points) on 4 vCPUs (AMD EPYC).", "r²SCAN+rVV10 single point with band energies, 4 runs (6 atoms, 48 k-points): from 6 s (bands at 273 k-points) to 9 s (bands at 320 k-points) on 16 vCPUs (AMD EPYC), summing to 29 s.", "BoltzTraP2, band interpolation and Boltzmann transport (6 atoms, 8 bands, 618 irreducible k-points): 37 s on 4 vCPUs (AMD EPYC).", "Together these used 11 vCPU-minutes."]}}